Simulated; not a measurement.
{"formula": "Co2Ni", "space_group": "C2/m", "property": "Bader charges", "method": {"name": "r²SCAN, with Bader's analysis of the density", "program": "our DFT code", "known_error": "In our tests on over 100 crystals, our DFT code's and VASP's mean charges of an element differed by 0.01 e in the median, and by about 0.3 e at most, in perchlorates, where our DFT code's match a calculation with all the electrons."}, "notes": ["A Bader charge is not an oxidation state: in a salt it's usually smaller, and in an alloy it also counts how the atoms share the space.", "Our own script averages the atoms' charges, and gives any maximum of the density on a bond between two like atoms of a non-metal or metalloid to those atoms.", "Electrons between the atoms, as in an electride, count as an atom's unless the density has a maximum there.", "The remaining notes are on the crystal's structure and ground state.", "r²SCAN puts the magnetic metals Cr, Fe and Co too low in energy beside many of their compounds, so one that has been made can seem unstable, most of all where that element is among its competing phases.", "r²SCAN can give a metal moments that are too large, or that the real one lacks, and can choose the wrong order."], "values": {"mean_charges_e": {"Co": 0.07, "Ni": -0.13}, "mean_basin_volumes_Å3": {"Co": 10.5, "Ni": 10.8}}, "structure": {"cell": {"a": 9.082, "b": 2.459, "c": 5.883, "beta": 104.46}, "sites": [["Co", "4i", 0.0292, 0, 0.3063], ["Co", "4i", 0.3617, 0, 0.9723], ["Ni", "4i", 0.3062, 0, 0.3603]], "relaxed_in": "r²SCAN", "starting_structure": "a calculated one from the Alexandria database"}, "ground_state": {"method": "r²SCAN", "program": "our DFT code", "energy_above_hull_meV_per_atom": 34, "magnetic_order": "ferromagnetic"}, "notes_on_the_results": {"notes": ["The remaining notes are on the crystal's structure and ground state.", "Another structure of this formula, one from Alexandria in space group Cmcm, lies 19 meV per atom below the crystal."]}, "run_times": {"this_property": ["Our DFT code, r²SCAN single point with Bader charges (6 atoms, 1,620 k-points, spin-polarised): 61 s on 16 vCPUs (AMD EPYC)."]}}